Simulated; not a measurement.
{"formula": "Pd(IO3)2", "space_group": "Pbca", "property": "point defect", "of": {"defect": "F on O's site", "site": ["O", "8c", 0.2429, 0.7216, 0.2853]}, "method": {"name": "r²SCAN+rVV10 supercell at one k-point, searched from several starting structures in PBEsol, relaxed in VASP, given its energies by single points in our DFT code, corrected for its size, and set against HSE06's band edges", "program": "VASP 6.6.1 for the supercells' structures, with our DFT code for their energies, our DFT code for the band edges and the permittivity, and pydefect 0.10.1 for the correction", "known_error": "Twenty donors' levels were 0.15 eV from measured ones on average, but the seven deeper than 0.1 eV were 0.4 off and the worst 1.4; formation energies were 0.5 eV off for Schottky and Frenkel pairs, nearly all in halides, and a like calculation of neutral oxygen vacancies was 0.8 eV off. All those tests but the oxygen vacancies' had VASP's energies for the supercells, and not our DFT code's. The cells weren't relaxed again in our DFT code, which would usually change the energies only slightly. A capture's relaxation and emission peak are more sensitive to that."}, "notes": ["Charges from +1 to −1 were calculated, in a supercell of 144 atoms whose images lie 11.9 Å apart. There, at one mean-value k-point, away from Γ, VASP relaxed 13 defect structures with PBEsol, and then, with r²SCAN+rVV10, the best at each charge that the defect held. A relaxation stops, often at its first step in the second functional, once it is predicted to gain under 4 meV more in the first or 8 meV in the second, and that gain is counted. One that runs out of steps may have up to 50 meV left. The size correction (after Kumagai and Oba) uses a static permittivity of 8.5 to 9.7 by axis. Of three sites it is on the one that is lowest at a charge of +1, by 0.01 and 0.14 eV in PBEsol. Its other charges were started only there, and on another site its levels may differ.", "Only the nearest neighbours are listed, so longer bonds may be left out. In such a compound of Pd, HSE06's gap may be too wide as well as too narrow, and the levels' depths err with it. The edges' error also passes into the formation energies of charged states, and of those with a shallow or localised carrier.", "The remaining notes are on the crystal's structure and ground state.", "In our tests on compounds of Rh, Ir, Pd, Pt or Au with oxygen or a halogen, the gap in r²SCAN+rVV10 was typically 30 to 50% narrower than HSE06's, which may itself be too wide."], "caution": "Some of these results are doubtful; see the notes after them.", "structure": {"cell": {"a": 5.858, "b": 5.947, "c": 14.876}, "sites": [["Pd", "4a", 0, 0, 0], ["I", "8c", 0.0355, 0.076, 0.3482], ["O", "8c", 0.1178, 0.6764, 0.6054], ["O", "8c", 0.1849, -0.0138, 0.4495], ["O", "8c", 0.2429, 0.7216, 0.2853]], "relaxed_in": "r²SCAN+rVV10", "starting_structure": "a measured one from the Crystallography Open Database"}, "values": {"host_band_gap_eV": 2.85, "stable_charges": [1, 0, -1], "transition_levels": [{"charges": "+1/0", "above_valence_band_eV": 1.34, "below_conduction_band_eV": 1.51}, {"charges": "0/-1", "above_valence_band_eV": 1.61, "below_conduction_band_eV": 1.24}], "formation_energy_with_fermi_level_at_valence_band_top_eV": {"+1": -0.25, "0": 1.09, "-1": 2.71}, "formation_energy_with_fermi_level_in_mid_gap_eV": 1.09, "growth_for_these_energies": {"chemical_potentials_from_elements_at_0_K_eV": {"F": -2.13, "O": -0.32}, "in_equilibrium_with": ["the phases into which the crystal would decompose, in its place", "solid I₂O₅ from the Materials Project", "solid PdO from the Materials Project", "solid Pd₂O₃ from OQMD", "solid IO₂F from the Materials Project"]}, "unpaired_electrons": {"+1": 0, "0": 1, "-1": 0}, "capture_of_a_carrier": {"charge_before": 1, "captures": "electron", "zero_phonon_line_eV": 1.51, "relaxation_energy_eV": null, "mean_phonon_energy_meV": null, "huang_rhys_factor": null, "classical_barrier_to_nonradiative_capture_eV": null, "emission_peak_if_radiative_eV": null, "emission_width_at_300_K_eV": null}}, "ground_state": {"method": "r²SCAN+rVV10", "program": "our DFT code", "energy_above_hull_meV_per_atom": 7, "magnetic_order": "none"}, "notes_on_the_results": {"notes": ["Aligned by the mean electrostatic potential, HSE06's valence-band top lies 0.93 eV below r²SCAN+rVV10's, and its conduction-band bottom 0.60 eV above r²SCAN+rVV10's, whose gap is 1.33 eV with the supercell's settings. These values leave out spin–orbit coupling, which narrows the ground state's gap by 0.04 eV. Unless it is said below, a deep level stays put while those edges move, so its depth changes by that edge's shift.", "The formation energies and levels are from single points in our DFT code with r²SCAN+rVV10, at the same k-point, on the structures that VASP relaxed: the perfect cell's and the defect's at charges of +1, 0 and −1. The elements' energies are our DFT code's too, as the chemical potentials are. The structures, the spins, the orbitals that decide which states count and the relaxation that follows a capture are VASP's. So are r²SCAN's own gap and band edges above, and the energy by which the perfect crystal traps a carrier, which therefore compares only roughly with the energies here.", "At a charge of +1, it has 1 I at 1.99 Å, where O had 1 I at 1.82 Å. At a charge of 0, with one unpaired electron and 55% of the atoms' spin on one I and one O, it has 3 I at 2.32 to 2.64 Å and 2 O at 2.61 to 2.73 Å, where O had 1 I at 1.82 Å, and lies 0.7 Å off the site. At a charge of −1, it has 2 I at 2.19 to 2.36 Å and 2 O at 2.58 to 2.61 Å, where O had 1 I at 1.82 Å (of which 1 I is now 2.85 Å away), and lies 1.0 Å off the site.", "By these energies the crystal can't form from I₂ and O₂ at 1000 K and 1 bar (−1.06 eV for I and −1.10 eV for O), so, of the growths that its competing phases allow, the one that needs the least of those gases is taken, whether or not it is the best. These energies put the crystal 7 meV per atom above its competing phases of other formulas, which is within the functional's error, so it is taken as level with them, which narrows the chemical potentials' range or fixes them.", "At a charge of +1 the defect can capture an electron from the conduction-band bottom, which frees 1.51 eV. The energy that the atoms then give to phonons is uncertain, since before they move the captured carrier may lie partly in a band, so it isn't given, and nor is what follows from it. Any error in HSE06's gap passes into these energies. The electron is taken from its band's edge, though by this method it first traps itself in this crystal, by perhaps 0.24 eV, which would lower the zero-phonon line by as much.", "With the Fermi level less than 0.25 eV above the valence-band top, or less than 0.15 eV below the conduction-band bottom, its energy is below zero, so it would form until it had pushed the Fermi level back."]}, "run_times": {"this_property": ["Our DFT code, r²SCAN single point (36 atoms, 18 k-points): 19 s on 4 vCPUs (AMD EPYC).", "Our DFT code, r²SCAN single point (36 atoms, 80 k-points): 33 s on 16 vCPUs (Intel Xeon).", "Our DFT code, r²SCAN single point with band energies, 3 runs (36 atoms, 18 k-points): from 10 s (bands at 10 k-points) to 27 s (bands at 50 k-points) on 16 vCPUs, summing to 51 s.", "Our DFT code, HSE06 single point with band energies (36 atoms, 36 k-points, bands at 4 k-points): 7.5 min on 32 vCPUs (Intel Xeon).", "Our DFT code, r²SCAN single point with band energies (36 atoms, 36 k-points, bands at 4 k-points): 29 s on 16 vCPUs (Intel Xeon).", "Our DFT code, r²SCAN DFPT Γ-point phonons, permittivity and Born charges with their ground state (36 atoms, 32 k-points, further k-points of its own for the field's response): 3.0 min on 16 vCPUs (AMD EPYC).", "pydefect, finite-size charge corrections, 13 runs: 2 to 4 s each on 4 vCPUs, summing to 37 s.", "Our DFT code, r²SCAN+rVV10 single point, 3 runs (144 atoms, 1 k-point): from 4.1 min to 4.7 min (both of those: charged cell) on 4 vCPUs (Intel Xeon), summing to 13 min.", "Our DFT code, r²SCAN+rVV10 single point (144 atoms, 1 k-point, spin-polarised): 2.1 min on 16 vCPUs (Intel Xeon).", "Our DFT code, r²SCAN+rVV10 single point with band energies (36 atoms, 36 k-points, bands at 4 k-points): 50 s on 4 vCPUs (Intel Xeon).", "Its runs, timed or not, include those on the perfect crystal, and any on an element, but not those behind its hull of competing phases."]}}